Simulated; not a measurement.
{"film": "Ni", "face": "Ni(111)", "precursor": "Ni(CH2CHCH2)Cp", "co_reactants": ["N2O"], "abbreviations": {"CpH": "cyclopentadiene, C5H6", "Cp": "cyclopentadienyl, C5H5"}, "about": "A calculated cycle of thermal atomic layer deposition (ALD), in growth on one face of the film itself, so it says nothing of nucleation on another material. Its values are calculated, and use a measurement only where they say so. The precursor and the process may never have been tried, and volatility wasn't calculated. * marks an adsorbed species, (g) a gas and (s) a solid. Formulas show which atoms are joined, and no multiple bonds.", "caveat": "In rev-vdW-DF2's tests of this slab with Cl, CO and an adatom, a finer k-mesh than the energies' moved an energy of adsorption by up to 0.01 eV (0.8%), a wider cell (where the site was the same) by 0.007 eV (0.4%), and more held layers by 0.01 eV (0.6%), where the percentages are of those energies' mean size. r²SCAN+rVV10 makes the clean slab a stronger magnet than rev-vdW-DF2 does (0.81 μB an atom against 0.65), and can stand apart on it: counted from CH₄ and H₂, it puts a C atom 0.48 eV higher, against at most 0.13 on the pure metals without spin.", "series": ["Thermal ALD on Ni(111) with N2O, in which the metal's precursor changes", "Thermal ALD on Ni(111) from Ni(CH2CHCH2)Cp, in which the co-reactant changes", "Thermal ALD from Ni(CH2CHCH2)Cp and N2O, in which the film or its face changes"], "conditions": "Ni(CH2CHCH2)Cp at 10 Pa for 2 s, then N2O at 100 Pa for 10 s, each followed by 5 s in vacuum.", "method": {"slab": "The slab was cut from the crystal at rev-vdW-DF2's lattice (a = 3.497 Å), and is 6.1 Å thick, with its lowest 50% of atoms held. It's a magnet in rev-vdW-DF2, with up to 0.7 μB on an atom, and the learned potentials that proposed its structures take no spin.", "dft": "Plane-wave PAW DFT in our DFT code. Each adsorbed fragment and each step was calculated alone on a slab about 11 to 14 Å wide. Learned potentials proposed poses and paths, and rev-vdW-DF2 gave the structures and the adsorbates' harmonic vibrations. r²SCAN+rVV10, optB88-vdW and RPBE are single points on those. optB88-vdW is close kin to rev-vdW-DF2, so their agreement shows little. RPBE has no dispersion, and can leave a molecule unbound on those structures, which acts as a false barrier to its landing, so its kinetics means little for bulky precursors.", "network": "The steps were listed by rule: the loss of each ligand, the scissions of small fragments, chosen transfers of H and of ligands, and the ways to volatile products. A step outside that list may be faster. A metal complex or silane that any of our cycles doses is taken only in the pose in which it lands, even where a step makes it on the face. Some have a form that is lower by 0.2 to about 2 eV, so such a step can be far too slow. A larger ligand breaks down only by the one or two routes that a rough search with the learned potential PET-MAD found easiest, and takes H in one order. That choice matters: for one Ru precursor, adding other cycles' carbon fragments cut the growth 7 to 600 times, and the precursor's own deposition thousands of times.", "rates": "Harmonic transition-state theory, on the adsorbates' own modes less a saddle's lowest, with those under 50 cm⁻¹ raised to that, and ideal gases with their full entropy. There's no tunnelling, and equivalent paths count once. Diffusion and a molecule's landing in its adsorbed state are assumed to have no barrier. An atom joins or leaves a solid, with no barrier, as a bare adatom. On a flat face a lone one usually lies well above the solid, so the last ligand may leave more easily at a real step or island. A metal atom can also do so with one of the face's O, as at a kink, and in a further run with one halogen. Either can give etching, which may or may not be real. Where DFT's layers of a compound film's own elements, or of Al or Zn, gather into islands, atoms also pass straight between those and the solids, which can speed etching as well as growth, though a step's values are a lone adatom's. Other atoms first have to leave theirs.", "simulation": "Our own mean-field rate equations, with 15 sites a nm² and nothing fitted to measurements, ran from the clean face for up to 100 cycles. Residues can go on building up for thousands, so even a growth that isn't marked as still changing may later fall, or stop. By-products never return, one with a metal, Si or B but no C or H leaves no faster than its vapour pressure in that functional allows (where it isn't also a reactant, and the calculated solids and 100 Pa of O2 can make it up; RPBE's is often many powers of ten above the others', and can give false etching), and the face keeps its structure. In a cycle, residues stay on top and block the face, and a solid that their chemical potentials favour is only noted. The precursor was also run by itself, on the steps that all its cycles on this face share, and once more with its metal's carbides, nitrides, oxides and phosphides free to grow and one atomic layer of the film within reach. Any carbon of its own can also become graphite, with no barrier, in a third such run, and in no other. In those three its own O, and its N except on a nitride, are crowded as its other fragments are. No other solid has a surface of its own, so the model can miss the growth of an oxide that ends a real window. The cycles ended sooner only where they repeated exactly, or were very slow to integrate. Any others are marked as still changing if their deposit varied by over 5% plus 0.005 atoms a nm² in the last 30, unless they swing. A swing's mean can depend on the time steps. Bare foreign adatoms that are under 1e-20 a site name no solid, unless the face also holds islands of them, or bare carbon chains.", "crowding": "A fragment's binding weakens as in DFT's layers of it, or of one with the same two or more atoms other than H, and steeply beyond the densest, which a small cell can make too sharp for a large ligand. Any other, and NH3, is raised by the layer's spreading pressure times its van der Waals footprint, and if it's volatile by at most its binding. Any attraction in DFT's layers is left out, unless single atoms gather into islands. A gas with a calculated vapour pressure counts as volatile above 1e-4 Pa, a sharp switch that can itself start or stop the growth. Only this cycle's own layers lend their curves, so another cycle on this face may crowd the same fragment differently. A molecule that may lie on top of the layer takes almost no room, so one that evaporates slowly can pile up past a layer. A metal complex's saddle is raised as its reactants are, and any other by the mean of its two sides. There are no hydrogen bonds between unlike species, so NH3 and H2O are hindered too much. In 5678 of our rev-vdW-DF2 calculations of a fragment or a saddle in a layer of another, made after this rule was chosen, the mean rise was 0.52 eV, and 0.80 eV by this rule, whose mean error was 0.50 eV (77% of the rises' mean size). 40% of those layers were of O, CO, Cl or F, and 75% on pure metals. A full layer can jam, since a step's products need their whole size in it, which can give a false lack of growth. Growth can be very sensitive to those sizes: making one residue 7% smaller cut one cycle's a hundredfold, and giving fragments that differ only in H their own sizes, in place of one, moved some onsets by over 200 K, in several functionals alike. The model also assumes that H crowds only H, that bare metal atoms crowd only each other, that a co-reactant's own O, N, halogen, Si, B, Al or Zn species crowd only each other (but for O beside a halide or oxide precursor), and that all the rest crowd each other. In DFT's layers those groups do crowd each other. The assumption stands in for a real layer's defects and for reactions on top of it, so the groups' amounts can add up to more than a real face holds. One further run has a single group. Where a layer was calculated in two cells, and its lone fragment binds more strongly in the wider one than in the narrower, that gain is left out, as is any smaller repulsion."}, "checks_against_measurements": ["This model missed our pass mark against published processes (70% of each outcome right, and temperatures within 50 K, better than guessing their median and 75% in order). So did an earlier version, whose cases guided its changes. It ran at its own doses, on flat faces, and is fitted to no case, but wasn't built blind to any. Growth counted, self-limited or not, at any temperature that the paper tried, unless one foreign solid stayed favoured. The figures are rev-vdW-DF2's. Its new cases are too few for a pass. Of 6 processes that grew the metal, it grew it in 3, but all of those are just old cases with one more dose. In 6 that grew an oxide or a nitride, it grew no metal, but nothing else either. For 7 precursors, its temperatures of decomposition were a mean 219 K from the published ones (42% of the absolute temperature; +162 K with its sign), or 120 K (23%; +40 K) if their carbon can become graphite, against 85 K for guessing their median. Many of the published ones are only upper bounds, and one is disputed. On the old cases, which are no test of the changes, it grew the metal in 19 of the 24 that did (RPBE in 4, and rev-vdW-DF2 in 2 if every adsorbate crowds every other), and wrongly in 3 of the 11 that didn't. It was off by 78 K (16%; +58 K) in 18 lowest reported temperatures of growth, against 47 K for guessing, and by 267 K (50%; +255 K) in 8 of decomposition, or 126 K (24%; +37 K) with graphite, against 86 K. Temperatures outside 50 to 650 °C count as those ends, and without graphite 9 of the 15 precursors didn't decompose below 650 °C. Most of the processes that grew the metal burn the ligands of Ru, Rh or Ir, and none confirms the model's growth from a chloride, or of a silicide or an aluminide.", "The model also missed our pass mark on published processes for Co, Cu, Ni, Pt, W and four nitrides, with no silicide or aluminide among them. They were listed beforehand, but the model was then changed after runs on closely related cycles, and a few weren't calculated. In rev-vdW-DF2 it grew the metal in 13 of 15 that did (7 if every adsorbate crowds every other, and 4 in RPBE), though two of those were only a Cu precursor's own decomposition. The count stayed at 13 until more of nitrogen's steps were added, which made it 14, but that came after these results had been seen, so the gain is no test. It grew the metal in just 2 of 12 more that had been set aside as poorer tests. It grew a conducting nitride in 2 of 10 that did, and only from 450 °C. Of 28 that gave an oxide, another nitride or nothing, it wrongly grew the conductor in 11 (4 with that crowding), and nothing in 14. With O₂ or O₃ as the only co-reactant, all 12 processes of Co, Cu, Ni and W really gave oxides, but it gave the metal in 7. It was off by a mean 122 K (23% of the absolute temperature; +89 K with its sign) in 11 lowest reported temperatures of growth, most of all on the nitrides, against 79 K for guessing their median. In 11 temperatures of decomposition, many only bounds and none on Cu or Ni, it was off by 264 K (51%; +264 K), or 135 K (26%; +84 K) with graphite, against 66 K. Those figures count as 650 °C the 2 that didn't grow below that, and the 7 that didn't decompose (1 with graphite).", "Against the tabulated enthalpies of 26 whole reactions of 12 precursors (halides, carbonyls and RuO₄), for each molecule of precursor, the mean absolute error was 1.57 eV (47% of the mean size) in rev-vdW-DF2, 1.59 (47%) in r²SCAN+rVV10, 1.94 (57%) in optB88-vdW and 1.76 (52%) in RPBE. Every one was too far uphill in every method, so the methods' spread doesn't show this error. VASP repeated three of them in all but RPBE, and was a further 0.05 to 0.36 eV uphill (2% to 13% of the error). In rev-vdW-DF2, 93 differences between them of over 0.3 eV (5.1 on average) were 15% off, and 95% had the right sign. So rev-vdW-DF2 missed our pass mark (0.5 eV and 15%). For 3 that burn two precursors' ligands, the mean absolute error was 5.53 eV (8.9% of the mean size) in rev-vdW-DF2, 4.46 (7.1%) in r²SCAN+rVV10, 5.67 (9.1%) in optB88-vdW and 4.88 (7.8%) in RPBE. So rev-vdW-DF2 missed our pass mark (the same).", "Against 15 barriers of small molecules on Ru, Rh, Ir and NiAl, derived from measurements (three are those of functionals that match molecular beams, one of them RPBE), the mean absolute error was 0.41 eV (46% of the mean size) in rev-vdW-DF2, 0.50 (55%) in r²SCAN+rVV10, 0.35 (39%) in optB88-vdW and 0.16 (18%) in RPBE. On average rev-vdW-DF2 put the 7 from the gas 0.56 eV (77%) too low, the 5 splittings on the surface 0.29 eV (31%) too low and the 3 recombinations 0.28 eV (22%) too high. In rev-vdW-DF2, 29 differences between them of over 0.2 eV (0.87 on average) were 58% off, and 86% had the right sign. So rev-vdW-DF2 missed our pass mark (0.2 eV and 25%, with differences under 50% off and 85% right in sign). RPBE met it. Trends between faces are barely tested. No measured case had a halogen, a precursor or a large ligand, or was on Mo or a silicide.", "Against 9 binding energies of H, O and small molecules on Ru, Rh and Ir, derived from measurements, the mean absolute error was 0.33 eV (29% of the mean size) in rev-vdW-DF2, 0.49 (43%) in r²SCAN+rVV10, 0.33 (29%) in optB88-vdW and 0.29 (25%) in RPBE. In rev-vdW-DF2, all of them were too strong. RPBE's error is mostly that of NH₃ and two alkanes, which it binds too weakly or not at all. In rev-vdW-DF2, 7 differences between them of over 0.2 eV (0.61 on average) were 25% off, and 100% had the right sign. So rev-vdW-DF2 missed our pass mark (0.2 eV and 25%, with differences under 50% off and 85% right in sign). Trends between faces are barely tested. No measured case had a halogen, a precursor or a large ligand, or was on Mo or a compound."], "this_network": {"fragments": 103, "steps": {"with a saddle": 177, "with no saddle on their lowest proposed path": 1, "with an estimated top": 7}, "layers": 19}, "how_steps_are_given": "Each functional's list is the reaction energy and the barrier (electronic, in eV), and log10 of the rate constant per second at 200, 300 and 400 °C. All are for the bare face, and count from reactants that lie apart, so crowding changes them. A rate is the constant times each reactant's coverage, and a landing's is for one site at its dose's pressure. The bonds and the prefactor are rev-vdW-DF2's, and the prefactor goes with the electronic barrier at 300 °C. The lists of fastest steps rank only scissions, chosen transfers and desorption, and not additions or most other reverse steps, which may be faster.", "cycle": {"simulation": "rev-vdW-DF2's at 350 °C", "outcome": "self-limited growth", "its last cycle's balance for each Ni atom, to two figures, without traces but with side reactions, which an endless supply of gas can make huge": "Ni(CH2CHCH2)Cp(g) + 13 N2O(g) → Ni(s) + 4.7 CO2(g) + 0.34 HCN(g) + 3 CO(g) + 4.7 H2(g) + 12 N2(g) + 0.32 NO(g) + 0.16 H2O(g)", "route": "One closed route along that cycle's net flows, for one unit of Ni. Others run beside it, so its net reaction needn't be the balance.", "net": {"reaction": "Ni(CH2CHCH2)Cp(g) + 16 N2O(g) → Ni(s) + 8 CO2(g) + 5 H2(g) + 16 N2(g)", "electronic energy, and free energy at 200, 300 and 400 °C with each gas at 1 bar, in eV": {"rev-vdW-DF2": [-37.17, -46.58, -48.22, -49.91], "r²SCAN+rVV10": [-38.67, -48.07, -49.72, -51.4], "optB88-vdW": [-38.78, -48.18, -49.83, -51.51], "RPBE": [-38.57, -47.97, -49.61, -51.3]}, "agreement": "The functionals agree on the sign at 300 °C, where they differ by up to 1.61 eV, or 3% of its mean size.", "by_other_methods": {"about": "Enthalpy at 298 K, partly from measurement. The gases and the solid's free atoms are in each method, in Gaussians, with rev-vdW-DF2's vibrations. The atoms condense by their elements' measured enthalpies of sublimation (CRC Handbook, 2000), and a compound forms from its elements in rev-vdW-DF2. It has no spin–orbit coupling, whose lowering of a heavy atom would put deposition further downhill. No rate or simulation uses it. Against the tabulated enthalpies of 12 reductions of gaseous halides and oxides by H₂, the mean absolute error was 0.46 eV (20% of the mean size) in ωB97M-V, 0.55 (23%) in ωB97M(2) and 0.35 (15%) in CCSD(T). So ωB97M-V missed our pass mark (0.5 eV and 15%). On the 26 reactions by which the slabs' methods were checked, the mean absolute error was 0.72 eV (21% of the mean size) in ωB97M-V, 0.85 (25%) in ωB97M(2) and 0.32 (9.4%) in CCSD(T). On the 3 that burn ligands, the mean absolute error was 1.68 eV (2.7% of the mean size) in ωB97M-V, 1.68 (2.7%) in ωB97M(2) and 0.32 (2.1%) in CCSD(T) (on the 1 that gave a value). No scored case had Rh or Ir. The double hybrid ωB97M(2) can break down on Ni and Co complexes: it gives 4.0 eV for Ni(CO)4 → Ni + 4 CO, over twice CCSD(T)'s 1.9. No scored case had Co.", "enthalpy_at_25_°C_eV": {"CCSD(T)": -48.84, "ωB97M-V": -49.71, "ωB97M(2)": -47.37}}}, "doses": [{"dose": "Ni(CH2CHCH2)Cp", "sum": "Ni(CH2CHCH2)Cp(g) → Ni(s) + CCHCCHC* + 3/4 CCHCHC* + 13/4 H2(g)", "steps": [{"step": "Ni(CH2CHCH2)Cp(g) → Ni(CH2CHCH2)(Cp)*", "rev-vdW-DF2": [-1.08, 0.0, 3.8, 3.8, 3.7], "r²SCAN+rVV10": [-1.18, 0.0, 3.8, 3.8, 3.7], "optB88-vdW": [-1.03, 0.0, 3.8, 3.8, 3.7], "RPBE": [0.55, 0.55, -6.0, -4.9, -4.1]}, {"step": "Ni(CH2CHCH2)(Cp)* → Ni(CH2CHCH2)* + (Cp)*", "rev-vdW-DF2": [-1.5, 8.1, 8.8, 9.3], "r²SCAN+rVV10": [-1.48, 0.52, 7.5, 8.3, 8.9], "optB88-vdW": [-1.55, 0.48, 8.0, 8.7, 9.2], "RPBE": [-1.3, 0.77, 4.9, 6.1, 7.0], "bonds_at_the_saddle": "Ni–C 1.99 Å", "log10_prefactor": 12.9}, {"step": "(Cp)* → CHCHCHCHCH*", "rev-vdW-DF2": [0.52, 0.9, 3.6, 5.2, 6.3], "r²SCAN+rVV10": [0.49, 0.91, 3.6, 5.1, 6.3], "optB88-vdW": [0.61, 0.97, 2.9, 4.6, 5.8], "RPBE": [0.7, 1.02, 2.4, 4.2, 5.4], "bonds_at_the_saddle": "C–C 2.04 Å", "log10_prefactor": 13.2}, {"step": "CHCHCHCHCH* → CHCHCCHCH* + H*", "rev-vdW-DF2": [-0.2, 0.35, 10.6, 11.0, 11.4], "r²SCAN+rVV10": [-0.29, 0.24, 11.8, 12.1, 12.2], "optB88-vdW": [-0.19, 0.39, 10.2, 10.7, 11.1], "RPBE": [-0.16, 0.39, 10.1, 10.7, 11.1], "bonds_at_the_saddle": "C–H 1.65 Å", "log10_prefactor": 14.1}, {"step": "CHCHCCHCH* → CHCHCCHC* + H*", "rev-vdW-DF2": [0.1, 0.72, 6.6, 7.8, 8.6], "r²SCAN+rVV10": [0.14, 0.75, 6.3, 7.5, 8.4], "optB88-vdW": [0.15, 0.77, 6.0, 7.3, 8.2], "RPBE": [0.17, 0.8, 5.7, 7.0, 7.9], "bonds_at_the_saddle": "C–H 1.79 Å", "log10_prefactor": 14.1}, {"step": "CHCHCCHC* → CCHCCHC* + H*", "rev-vdW-DF2": [0.12, 0.75, 6.4, 7.6, 8.4], "r²SCAN+rVV10": [0.19, 0.8, 5.8, 7.1, 8.0], "optB88-vdW": [0.17, 0.81, 5.8, 7.1, 8.0], "RPBE": [0.2, 0.84, 5.4, 6.8, 7.8], "bonds_at_the_saddle": "C–H 1.80 Å", "log10_prefactor": 14.2}, {"step": "Ni(CH2CHCH2)* → Ni* + CH2CHCH2*", "rev-vdW-DF2": [0.11, 0.42, 7.8, 8.5, 9.0], "r²SCAN+rVV10": [-0.05, 0.32, 8.9, 9.4, 9.8], "optB88-vdW": [0.26, 0.46, 7.4, 8.1, 8.7], "RPBE": [0.72, 0.9, 2.7, 4.3, 5.4], "bonds_at_the_saddle": "Ni–C 2.65 Å", "log10_prefactor": 12.2}, {"step": "CH2CHCH2* → CH2CHCH* + H*", "rev-vdW-DF2": [0.0, 0.55, 8.3, 9.1, 9.7], "r²SCAN+rVV10": [0.01, 0.59, 7.9, 8.8, 9.4], "optB88-vdW": [0.04, 0.6, 7.8, 8.7, 9.4], "RPBE": [0.07, 0.62, 7.5, 8.5, 9.2], "bonds_at_the_saddle": "C–H 1.75 Å", "log10_prefactor": 14.0}, {"step": "CH2CHCH* → CHCHCH* + H*", "rev-vdW-DF2": [-0.13, 0.45, 9.5, 10.1, 10.6], "r²SCAN+rVV10": [-0.06, 0.5, 8.9, 9.7, 10.3], "optB88-vdW": [-0.11, 0.49, 9.0, 9.8, 10.3], "RPBE": [-0.05, 0.51, 8.8, 9.6, 10.2], "bonds_at_the_saddle": "C–H 1.70 Å", "log10_prefactor": 14.1}, {"step": "CHCHCH* → C2H2* + CH*", "rev-vdW-DF2": [-0.28, 0.75, 5.2, 6.6, 7.6], "r²SCAN+rVV10": [-0.17, 0.81, 4.7, 6.1, 7.1], "optB88-vdW": [-0.23, 0.83, 4.5, 6.0, 7.0], "RPBE": [-0.25, 0.81, 4.7, 6.1, 7.2], "bonds_at_the_saddle": "C–C 1.98 Å", "log10_prefactor": 13.2}, {"step": "2 CH* → C2H2*", "times": "1/2", "rev-vdW-DF2": [-0.32, 0.75, 5.0, 6.5, 7.4], "r²SCAN+rVV10": [-0.52, 0.66, 6.0, 7.3, 8.1], "optB88-vdW": [-0.28, 0.78, 4.6, 6.1, 7.2], "RPBE": [-0.31, 0.78, 4.7, 6.2, 7.2], "bonds_at_the_saddle": "C–C 1.90 Å", "log10_prefactor": 13.0}, {"step": "C2H2* → CHC* + H*", "times": "3/2", "rev-vdW-DF2": [0.31, 1.13, 2.9, 4.8, 6.1], "r²SCAN+rVV10": [0.29, 1.13, 2.9, 4.8, 6.2], "optB88-vdW": [0.34, 1.17, 2.4, 4.4, 5.8], "RPBE": [0.39, 1.24, 1.7, 3.9, 5.3], "bonds_at_the_saddle": "C–H 1.77 Å", "log10_prefactor": 14.7}, {"step": "2 CHC* → CCHCHC*", "times": "3/4", "rev-vdW-DF2": [-0.29, 1.1, 1.1, 3.2, 4.6], "r²SCAN+rVV10": [-0.21, 1.11, 1.0, 3.1, 4.5], "optB88-vdW": [-0.34, 1.11, 1.0, 3.1, 4.6], "RPBE": [-0.37, 1.12, 0.9, 3.0, 4.5], "bonds_at_the_saddle": "C–C 1.98 Å", "log10_prefactor": 12.8}, {"step": "2 H* → H2*, with no saddle by assumption", "times": "13/4", "note": "Many starts of H2* fell apart as they relaxed on the learned potential PET-MAD, so the simulation lets it split and rejoin with no saddle, beside any path that has one. DFT didn't test that.", "reaction_energy_eV": {"rev-vdW-DF2": 0.82, "r²SCAN+rVV10": 0.85, "optB88-vdW": 0.79, "RPBE": 0.76}}, {"step": "H2* → H2(g)", "times": "13/4", "rev-vdW-DF2": [0.26, 0.26, 11.8, 12.2, 12.4], "r²SCAN+rVV10": [0.35, 0.35, 10.9, 11.4, 11.7], "optB88-vdW": [0.2, 0.2, 12.5, 12.7, 12.9], "RPBE": [0.0, 0.0, 13.0, 13.1, 13.1], "log10_prefactor": 14.4}, {"step": "Ni* → Ni(s)", "reaction_energy_eV": {"rev-vdW-DF2": -1.17, "r²SCAN+rVV10": -1.26, "optB88-vdW": -1.11, "RPBE": -1.05}}]}, {"dose": "N2O", "sum": "CCHCCHC* + 3/4 CCHCHC* + 16 N2O(g) → 8 CO2(g) + 7/4 H2(g) + 16 N2(g)", "steps": [{"step": "CCHCCHC* → CCHC* + CHC*", "rev-vdW-DF2": [0.48, 1.47, -1.6, 1.1, 3.0], "r²SCAN+rVV10": [0.52, 1.54, -2.3, 0.5, 2.5], "optB88-vdW": [0.52, 1.48, -1.6, 1.1, 2.9], "RPBE": [0.51, 1.53, -2.2, 0.6, 2.6], "bonds_at_the_saddle": "C–C 2.15 Å", "log10_prefactor": 14.0}, {"step": "N2O(g) → N2O*", "times": "16", "rev-vdW-DF2": [-0.61, 0.0, 5.1, 5.0, 5.0], "r²SCAN+rVV10": [-0.96, 0.0, 5.1, 5.0, 5.0], "optB88-vdW": [-0.61, 0.0, 5.1, 5.0, 5.0], "RPBE": [0.42, 0.42, -3.0, -2.2, -1.6]}, {"step": "CCHC* → CHC* + C*", "rev-vdW-DF2": [0.23, 1.26, 0.3, 2.6, 4.2], "r²SCAN+rVV10": [0.21, 1.19, 1.1, 3.3, 4.8], "optB88-vdW": [0.25, 1.28, 0.1, 2.5, 4.1], "RPBE": [0.34, 1.33, -0.3, 2.1, 3.8], "bonds_at_the_saddle": "C–C 2.03 Å", "log10_prefactor": 13.8}, {"step": "N2O* → N2* + O*", "times": "16", "rev-vdW-DF2": [-2.68, 0.09, 11.8, 11.9, 12.1], "r²SCAN+rVV10": [-2.68, 0.01, 12.6, 12.6, 12.6], "optB88-vdW": [-2.78, 0.08, 11.9, 12.0, 12.1], "RPBE": [-2.91, 0.12, 11.4, 11.6, 11.8], "bonds_at_the_saddle": "N–O 1.41 Å", "log10_prefactor": 12.7}, {"step": "N2* → N2(g)", "times": "16", "rev-vdW-DF2": [0.53, 0.53, 10.0, 10.9, 11.4], "r²SCAN+rVV10": [0.59, 0.59, 9.5, 10.4, 11.0], "optB88-vdW": [0.53, 0.53, 10.0, 10.9, 11.4], "RPBE": [0.09, 0.09, 13.0, 13.1, 13.1], "log10_prefactor": 15.6}, {"step": "C* + O* → CO*", "rev-vdW-DF2": [-1.17, 1.65, -4.0, -1.0, 1.2], "r²SCAN+rVV10": [-1.05, 1.74, -5.0, -1.8, 0.5], "optB88-vdW": [-1.19, 1.65, -4.0, -1.0, 1.2], "RPBE": [-1.51, 1.6, -3.4, -0.5, 1.6], "bonds_at_the_saddle": "C–O 1.83 Å", "log10_prefactor": 13.6}, {"step": "CCHCHC* + O* → CCHCHCO*", "times": "7/2", "rev-vdW-DF2": [0.28, 1.37, -0.8, 1.7, 3.5], "r²SCAN+rVV10": [0.48, 1.5, -2.2, 0.6, 2.5], "optB88-vdW": [0.19, 1.31, -0.2, 2.2, 3.9], "RPBE": [0.02, 1.25, 0.4, 2.7, 4.3], "bonds_at_the_saddle": "C–O 1.85 Å", "log10_prefactor": 13.7}, {"step": "CCHCHCO* → CHCHC* + CO*", "times": "7/2", "rev-vdW-DF2": [-0.67, 0.52, 8.0, 8.9, 9.5], "r²SCAN+rVV10": [-0.59, 0.46, 8.5, 9.4, 10.0], "optB88-vdW": [-0.57, 0.63, 6.8, 7.9, 8.7], "RPBE": [-0.63, 0.53, 7.8, 8.7, 9.4], "bonds_at_the_saddle": "C–C 1.81 Å", "log10_prefactor": 13.4}, {"step": "CHCHC* → CHC* + CH*", "times": "7/2", "rev-vdW-DF2": [-0.06, 0.92, 3.9, 5.5, 6.7], "r²SCAN+rVV10": [-0.06, 0.89, 4.2, 5.8, 6.9], "optB88-vdW": [-0.04, 0.97, 3.3, 5.1, 6.3], "RPBE": [-0.03, 0.97, 3.3, 5.1, 6.3], "bonds_at_the_saddle": "C–C 2.00 Å", "log10_prefactor": 13.6}, {"step": "2 CHC* → CCHCHC*", "times": "11/4", "values": "as above"}, {"step": "CH* + O* → HCO*", "times": "7/2", "rev-vdW-DF2": [0.52, 1.46, -2.2, 0.5, 2.4], "r²SCAN+rVV10": [0.6, 1.5, -2.7, 0.2, 2.1], "optB88-vdW": [0.49, 1.47, -2.3, 0.4, 2.4], "RPBE": [0.38, 1.47, -2.3, 0.5, 2.4], "bonds_at_the_saddle": "C–O 1.78 Å", "log10_prefactor": 13.4}, {"step": "HCO* → CO* + H*", "times": "7/2", "rev-vdW-DF2": [-1.26, 0.21, 11.3, 11.7, 11.9], "r²SCAN+rVV10": [-1.22, 0.16, 11.8, 12.1, 12.2], "optB88-vdW": [-1.21, 0.25, 10.9, 11.3, 11.6], "RPBE": [-1.31, 0.22, 11.2, 11.6, 11.8], "bonds_at_the_saddle": "C–H 1.17 Å", "log10_prefactor": 13.5}, {"step": "CO* + O* → CO2*", "times": "8", "rev-vdW-DF2": [1.13, 1.62, -3.8, -0.8, 1.4], "r²SCAN+rVV10": [1.22, 1.52, -2.7, 0.1, 2.1], "optB88-vdW": [1.07, 1.62, -3.7, -0.7, 1.4], "RPBE": [0.49, 1.59, -3.4, -0.5, 1.6], "bonds_at_the_saddle": "O–C 1.59 Å", "log10_prefactor": 13.5}, {"step": "CO2* → CO2(g)", "times": "8", "rev-vdW-DF2": [0.15, 0.15, 12.5, 12.6, 12.7], "r²SCAN+rVV10": [0.22, 0.22, 11.8, 12.0, 12.2], "optB88-vdW": [0.21, 0.21, 11.9, 12.1, 12.3], "RPBE": [-0.08, 0.0, 13.0, 13.1, 13.1], "log10_prefactor": 14.0}, {"step": "2 H* → H2*, with no saddle by assumption", "times": "7/4", "values": "as above"}, {"step": "H2* → H2(g)", "times": "7/4", "values": "as above"}]}]}, "competing_reactions": {"fastest_steps_of_each_reactant_and_ligand": {"Ni(CH2CHCH2)(Cp)*": [{"step": "Ni(CH2CHCH2)(Cp)* + O* → Ni(CH2CHCH2)* + cyclo[CH(O)CHCHCHCH]*", "note": "Its top isn't a converged saddle, but is held where a learned potential's was.", "rev-vdW-DF2": [-0.42, 0.33, 8.7, 9.3, 9.7], "r²SCAN+rVV10": [-0.42, 0.27, 9.3, 9.8, 10.2], "optB88-vdW": [-0.49, 0.33, 8.7, 9.3, 9.7], "RPBE": [-0.23, 0.42, 7.7, 8.5, 9.0], "log10_prefactor": 12.2}, {"step": "Ni(CH2CHCH2)(Cp)* → Ni(cyclo[CCHCHCHCH])(CH2CHCH2)* + H*", "rev-vdW-DF2": [-1.73, 0.55, 8.1, 9.0, 9.6], "r²SCAN+rVV10": [-1.84, 0.5, 8.6, 9.3, 9.9], "optB88-vdW": [-1.71, 0.53, 8.3, 9.1, 9.7], "RPBE": [-1.18, 0.42, 9.5, 10.1, 10.6], "bonds_at_the_saddle": "C–H 1.65 Å", "log10_prefactor": 13.8}, {"step": "Ni(CH2CHCH2)(Cp)* → Ni(CH2CHCH2)* + (Cp)*", "values": "as above"}, {"step": "Ni(CH2CHCH2)(Cp)* → Ni(CH2CHCH2)Cp(g)", "rev-vdW-DF2": [1.08, 1.08, 5.5, 7.4, 8.8], "r²SCAN+rVV10": [1.18, 1.18, 4.4, 6.5, 8.0], "optB88-vdW": [1.03, 1.03, 6.1, 7.9, 9.1], "RPBE": [-0.55, 0.0, 13.0, 13.1, 13.1], "log10_prefactor": 16.9}], "N2O*": [{"step": "N2O* → N2* + O*", "values": "as above"}, {"step": "N2O* → N2O(g)", "rev-vdW-DF2": [0.61, 0.61, 10.2, 11.3, 12.0], "r²SCAN+rVV10": [0.96, 0.96, 6.4, 8.2, 9.4], "optB88-vdW": [0.61, 0.61, 10.1, 11.2, 12.0], "RPBE": [-0.42, 0.0, 13.0, 13.1, 13.1], "log10_prefactor": 16.6}, {"step": "N2O* → NO* + N*", "rev-vdW-DF2": [-1.65, 0.34, 9.8, 10.4, 10.9], "r²SCAN+rVV10": [-1.28, 0.63, 6.8, 7.9, 8.7], "optB88-vdW": [-1.63, 0.37, 9.5, 10.2, 10.7], "RPBE": [-1.65, 0.28, 10.5, 11.0, 11.4], "bonds_at_the_saddle": "N–N 1.61 Å", "log10_prefactor": 13.4}], "CH2CHCH2*": [{"step": "CH2CHCH2* → CH2CHCH* + H*", "values": "as above"}, {"step": "CH2CHCH2* + O* → CH2CHCH* + OH*", "rev-vdW-DF2": [0.22, 1.23, 1.1, 3.2, 4.7], "r²SCAN+rVV10": [0.05, 1.14, 2.0, 3.9, 5.3], "optB88-vdW": [0.23, 1.28, 0.6, 2.7, 4.3], "RPBE": [0.25, 1.26, 0.8, 2.9, 4.4], "bonds_at_the_saddle": "C–H 1.44 Å, H–O 1.28 Å", "log10_prefactor": 14.0}], "(Cp)*": [{"step": "(Cp)* → CHCHCHCHCH*", "values": "as above"}, {"step": "(Cp)* → cyclo[CCHCHCHCH]* + H*", "rev-vdW-DF2": [0.67, 1.19, 2.2, 4.2, 5.6], "r²SCAN+rVV10": [0.68, 1.25, 1.6, 3.7, 5.1], "optB88-vdW": [0.72, 1.24, 1.6, 3.7, 5.2], "RPBE": [0.74, 1.28, 1.2, 3.4, 4.9], "bonds_at_the_saddle": "C–H 1.89 Å", "log10_prefactor": 14.7}, {"step": "(Cp)* + O* → cyclo[CCHCHCHCH]* + OH*", "rev-vdW-DF2": [0.9, 1.54, -1.9, 0.7, 2.5], "r²SCAN+rVV10": [0.72, 1.34, 0.2, 2.5, 4.0], "optB88-vdW": [0.9, 1.58, -2.4, 0.3, 2.2], "RPBE": [0.92, 1.59, -2.5, 0.2, 2.2], "bonds_at_the_saddle": "C–H 1.52 Å, H–O 1.18 Å", "log10_prefactor": 14.2}]}, "the_precursor_alone": {"about": "One dose and purge of the precursor on the clean face at 400 °C, in rev-vdW-DF2's simulation.", "gases_given_off_less_taken_up_per_nm2": {"H2(g)": 6.8, "Ni(CH2CHCH2)Cp(g)": -2.2, "C2H2(g)": 0.0097}, "left_on_each_nm2": {"CCHCHC*": 2.3, "CCHCCHC*": 0.99, "CHCCHC*": 0.78}, "one_of_its_routes": "Ni(CH2CHCH2)Cp(g) → Ni(s) + 2 CCHCHC* + 3 H2(g)", "steps": [{"step": "Ni(CH2CHCH2)Cp(g) → Ni(CH2CHCH2)(Cp)*", "values": "as above"}, {"step": "Ni(CH2CHCH2)(Cp)* → Ni(cyclo[CCHCHCHCH])(CH2CHCH2)* + H*", "values": "as above"}, {"step": "Ni(cyclo[CCHCHCHCH])(CH2CHCH2)* → Ni(CH2CHCH2)* + cyclo[CCHCHCHCH]*", "note": "Its lowest proposed path only rose, with no saddle, so the barrier is a lower bound for that path.", "rev-vdW-DF2": [0.91, 0.91, 4.4, 6.0, 7.1], "r²SCAN+rVV10": [1.04, 1.04, 3.0, 5.0, 6.4], "optB88-vdW": [0.88, 0.88, 4.7, 6.4, 7.4], "RPBE": [0.62, 0.69, 6.1, 7.3, 8.2], "log10_prefactor": 14.0}, {"step": "cyclo[CCHCHCHCH]* → CHCHCHCHC*", "rev-vdW-DF2": [-0.25, 0.58, 7.0, 8.0, 8.7], "r²SCAN+rVV10": [-0.37, 0.61, 6.7, 7.7, 8.5], "optB88-vdW": [-0.23, 0.65, 6.2, 7.4, 8.2], "RPBE": [-0.17, 0.7, 5.7, 6.9, 7.8], "bonds_at_the_saddle": "C–C 1.92 Å", "log10_prefactor": 13.1}, {"step": "CHCHCHCHC* → CHCCHCHC* + H*", "rev-vdW-DF2": [-0.28, 0.75, 6.7, 7.9, 8.8], "r²SCAN+rVV10": [-0.09, 0.98, 4.2, 5.9, 7.0], "optB88-vdW": [-0.24, 0.76, 6.6, 7.8, 8.6], "RPBE": [-0.29, 0.72, 7.0, 8.2, 9.0], "bonds_at_the_saddle": "C–H 1.52 Å", "log10_prefactor": 14.5}, {"step": "CHCCHCHC* → CCHCHC* + CH*", "rev-vdW-DF2": [0.39, 1.11, 1.4, 3.4, 4.8], "r²SCAN+rVV10": [0.41, 1.06, 1.9, 3.8, 5.2], "optB88-vdW": [0.43, 1.18, 0.7, 2.8, 4.3], "RPBE": [0.55, 1.32, -0.8, 1.6, 3.3], "bonds_at_the_saddle": "C–C 1.93 Å", "log10_prefactor": 13.2}, {"step": "Ni(CH2CHCH2)* → Ni* + CH2CHCH2*", "values": "as above"}, {"step": "CH2CHCH2* → CH2CHCH* + H*", "values": "as above"}, {"step": "CH2CHCH* → CHCHCH* + H*", "values": "as above"}, {"step": "CHCHCH* → C2H2* + CH*", "values": "as above"}, {"step": "2 CH* → C2H2*", "values": "as above"}, {"step": "C2H2* → CHC* + H*", "times": "2", "values": "as above"}, {"step": "2 CHC* → CCHCHC*", "values": "as above"}, {"step": "2 H* → H2*, with no saddle by assumption", "times": "3", "values": "as above"}, {"step": "H2* → H2(g)", "times": "3", "values": "as above"}, {"step": "Ni* → Ni(s)", "values": "as above"}]}, "by_thermodynamics": {"about": "Each reactant's most favourable overall reaction by itself or with the film, whatever its rate, among the calculated solids and this network's gases, by rev-vdW-DF2's free energy at 300 °C.", "Ni(CH2CHCH2)Cp": {"reaction": "Ni(CH2CHCH2)Cp(g) → Ni(s) + 11/2 C(s) + 5/2 CH4(g)", "electronic energy, and free energy at 200, 300 and 400 °C with each gas at 1 bar, in eV": {"rev-vdW-DF2": [-4.39, -5.11, -5.25, -5.38], "r²SCAN+rVV10": [-4.53, -5.25, -5.39, -5.52], "optB88-vdW": [-4.5, -5.22, -5.36, -5.49], "RPBE": [-3.59, -4.31, -4.45, -4.57]}, "agreement": "The functionals agree on the sign at 300 °C, where they differ by up to 0.94 eV, or 18% of its mean size."}, "N2O": {"reaction": "Ni(s) + N2O(g) → NiO(s) + N2(g)", "electronic energy, and free energy at 200, 300 and 400 °C with each gas at 1 bar, in eV": {"rev-vdW-DF2": [-1.77, -1.77, -1.76, -1.76], "r²SCAN+rVV10": [-2.92, -2.92, -2.91, -2.91], "optB88-vdW": [-2.06, -2.06, -2.05, -2.05], "RPBE": [-1.43, -1.43, -1.42, -1.42]}, "agreement": "The functionals agree on the sign at 300 °C, where they differ by up to 1.49 eV, or 73% of its mean size."}}, "decomposition_in_the_gas": {"method": "Single points in Gaussian bases in our DFT code, on PBE0-D3(BJ) structures, for the single steps that a search with the learned potential OrbMol-v2 found likeliest. Saddles have transition-state theory's rates, and bonds that break without one a ceiling, from rejoining at every collision. The rates are for 10 Pa of the vapour in 100 Pa of N2, and are forward ones alone, so less is lost where the products rejoin. Surfaces, chains and routes of several steps aren't counted, and can be far faster. Against 5 measured rates of silanes' and aluminium alkyls' eliminations at high pressure, the rates were off by a mean factor of 18.1 in ωB97M-V, 19.8 in PBE0-D3(BJ) and 86.0 in r²SCAN-D4. As free-energy barriers, in ωB97M-V, 8 differences between them of over 0.2 eV (0.68 on average) were 29% off, and 100% had the right sign. So ωB97M-V missed our pass mark (tenfold, with differences under 50% off and 85% right in sign). No transition metal's rate was checked, nor the slowing at low pressure. These rates aren't in the simulation.", "Ni(CH2CHCH2)Cp": {"fastest_at_400_°C": "Ni(CH2CHCH2)Cp → NiHCp + CH2CCH2", "doubts": ["Some of these results are doubtful; see the notes after them."], "log10 of a ceiling on the calculated channels' forward rate per second at 200, 300 and 400 °C": {"ωB97M-V": [-7.3, -2.6, 0.7], "PBE0-D3(BJ)": [-8.6, -3.6, -0.2], "r²SCAN-D4": [-12.4, -6.8, -2.9], "ωB97M(2)": [-23.1, -15.6, -10.4], "CCSD(T)": [-15.0, -8.9, -4.7]}, "notes_on_the_results": {"doubts": ["The fastest channel, Ni(CH2CHCH2)Cp → NiHCp + CH2CCH2, needs a change of spin, so its real rate may be lower by many powers of ten.", "ωB97M-V's energy of Ni(CH2CHCH2)Cp → NiHCp + CH2CCH2 is 70 kJ/mol below CCSD(T)'s 337 (both electronic), so the main value is unsure.", "The energy of Ni(CH2CHCH2)Cp → NiHCp + CH2CCH2 by ωB97M(2) lies 97 kJ/mol outside the other functionals' 267 to 313 (all electronic). Either side may be wrong."]}}, "N2O": {"fastest_at_400_°C": "N2O → N2 + O", "doubts": ["Some of these results are doubtful; see the notes after them."], "log10 of a ceiling on the calculated channels' forward rate per second at 200, 300 and 400 °C": {"ωB97M-V": [-8.2, -5.2, -3.2], "PBE0-D3(BJ)": [-12.3, -8.5, -5.9], "r²SCAN-D4": [-14.2, -10.2, -7.3], "ωB97M(2)": [-8.5, -5.5, -3.4], "CCSD(T)": [-7.4, -4.6, -2.6]}, "notes_on_the_results": {"doubts": ["The fastest channel, N2O → N2 + O, needs a change of spin, so its real rate may be lower by many powers of ten."]}}}}, "simulated_growth": {"about": "Simulated every 25 °C. Growth is the metal's atoms a nm² in the last cycle, and counts from 0.15. It's unlimited, as in chemical vapour deposition, if it's over 30 or if a dose of the precursor by itself still deposits over a quarter as much after 200 to 1,900 s of it, on the shared steps, which lack any traps or routes that this cycle's add. That deposit may then still be changing, by tenfold or more. What one reactant deposits otherwise is named at about that share, and etching is a net loss of the metal. Such rates assume an endless supply of gas. Self-limited growth needn't be saturated, since the cycle may clear the residues that stop a reactant by itself. A window is where growth is self-limited, the metal's share of the deposit is within 9 at.% of the film's, the precursor doesn't go on depositing with its residues, and no foreign solid is named. One is named only if it's favoured at the end of every dose (in unlimited growth, of the precursor's), among the elements and the incomplete set of compounds, nearly all binary, that were calculated. The face also has to hold over one atom a nm² of each of its foreign elements, even if only in whole ligands, so a solid may be favoured within a window too. Of several, the one that gains most for each of its atoms is named, though another may be more stable. All four functionals put every checked deposition from a halide, a carbonyl or RuO4 too far uphill, by about half of its enthalpy's mean size, so a lack of growth, or etching, may be false even where they agree.", "doubt": "With no Hubbard U, rev-vdW-DF2 forms NiO from its elements with a static energy of -1.50 eV, 40% less in size than r²SCAN+rVV10's -2.51, so it may miss an oxide. The precursor's carbon has no sink in the model's main runs, so any that stays shuts the face, and limits the growth by assumption. A lack of deposition by the precursor alone, or a window's upper end, is therefore no sign that it's stable. In the other limit, if its carbon can also become graphite with no barrier, which may be too easy, the precursor alone first goes on depositing at 300 °C in rev-vdW-DF2. Only bare C atoms and chains become graphite, so any other fragments can jam the face, and delay that by over 100 K. Whether rev-vdW-DF2 has a window rests on which adsorbates are assumed to crowd each other.", "rev-vdW-DF2": {"outcomes": {"50 to 250 °C": "no growth of Ni, with solid C favoured", "275 °C": "self-limited growth, with solid C favoured", "300 to 650 °C": "self-limited growth"}, "°C": [100, 150, 200, 250, 300, 350, 400], "Ni in a cycle": [0, 0, 0, 0, 2.5, 2.7, 3.1], "Ni from the precursor alone, with no sink for its carbon": [0, 0, 0, 0, 0, 0, 0], "Ni from the precursor alone, if its residues can form solids, and its carbon graphite, with no barrier": [0, 0, 0, 0, 3.8, 17, 400], "C left in broken ligands by its first dose": [12, 14, 16, 17, 17, 17, 17], "at_250_°C_where_the_cycles_give_no_growth": {"left_on_each_nm2": {"O*": 9.4, "CHCCHC*": 3.2, "CCHCCHC*": 0.86}, "most_limiting_step": "CCHC* → CHC* + C*, in the dose and purge of N2O. Its barrier on the bare face is 1.26 eV. Made ten times faster both ways, it raises the growth a few cycles later from 0.0016 to 0.0044, the most of 55 tried that pile up no residue. Over the last 20 of 200 more cycles the mean growth is 0.0061 with that haste, and 0.0015 without."}}, "r²SCAN+rVV10": {"outcomes": {"50 to 225 °C": "no growth of Ni, with solid C favoured", "250 °C": "self-limited growth, with solid C favoured", "275 to 650 °C": "self-limited growth"}, "°C": [100, 150, 200, 250, 300, 350, 400], "Ni in a cycle": [0.005, 0, 0, 2.1, 2.8, 3.0, 3.0], "Ni from the precursor alone, with no sink for its carbon": [0, 0, 0.013, 0, 0, 0, 0], "Ni from the precursor alone, if its residues can form solids, and its carbon graphite, with no barrier": [0, 0, 0.021, 2.8, 9.4, 28, 540], "still_changing_in_the_last_cycle": "125 °C", "C left in broken ligands by its first dose": [11, 12, 13, 17, 18, 18, 18], "at_225_°C_where_the_cycles_give_no_growth": {"left_on_each_nm2": {"O*": 9.5, "CHCCHC*": 2.7, "CCHCCHC*": 1.3}}}, "optB88-vdW": {"outcomes": {"50 to 250 °C": "no growth of Ni, with solid C favoured", "275 °C": "self-limited growth, with solid C favoured", "300 to 650 °C": "self-limited growth"}, "°C": [100, 150, 200, 250, 300, 350, 400], "Ni in a cycle": [0, 0, 0, 0, 2.5, 2.6, 3.0], "Ni from the precursor alone, with no sink for its carbon": [0, 0.0061, 0, 0, 0, 0, 0], "Ni from the precursor alone, if its residues can form solids, and its carbon graphite, with no barrier": [0, 0.0061, 0, 0, 2.7, 14, 260], "still_changing_in_the_last_cycle": "275 °C", "C left in broken ligands by its first dose": [12, 13, 16, 16, 17, 17, 17], "at_250_°C_where_the_cycles_give_no_growth": {"left_on_each_nm2": {"O*": 9.4, "CHCCHC*": 2.0, "CCHCCHC*": 1.8}, "most_limiting_step": "CCHC* → CHC* + C*, in the dose and purge of N2O. Its barrier on the bare face is 1.28 eV. Made ten times faster both ways, it raises the growth a few cycles later from 0.0029 to 0.0082, the most of 56 tried that pile up no residue. Over the last 20 of 200 more cycles the mean growth is 0.21 with that haste, and 0.0029 without."}}, "RPBE": {"outcomes": {"50 to 650 °C": "no growth of Ni"}, "°C": [100, 150, 200, 250, 300, 350, 400], "Ni in a cycle": [0, 0, 0, 0, 0, 0, 0], "Ni from the precursor alone, with no sink for its carbon": [0, 0, 0, 0, 0, 0, 0], "Ni from the precursor alone, if its residues can form solids, and its carbon graphite, with no barrier": [0, 0, 0, 0, 0, 0, 0], "C left in broken ligands by its first dose": [0, 0, 0, 0, 0, 0, 0], "at_400_°C_where_the_cycles_give_no_growth": {"left_on_each_nm2": {"O*": 4.8}, "most_limiting_step": "Ni(CH2CHCH2)(Cp)* → Ni(cyclo[CCHCHCHCH])(CH2CHCH2)* + H*, in the dose and purge of Ni(CH2CHCH2)Cp. Its barrier on the bare face is 0.42 eV. Made ten times faster both ways, it raises the growth a few cycles later from 1.1e-05 to 7.1e-05, the most of 53 tried that pile up no residue. Over the last 20 of 200 more cycles the mean growth is 7.1e-05 with that haste, and 1.1e-05 without."}}, "rev-vdW-DF2, if every adsorbate crowds every other": {"50 to 300 °C": "no growth of Ni, with solid C favoured", "325 °C": "no growth of Ni, with solid NiO favoured", "350 to 375 °C": "self-limited growth, with solid C favoured", "400 °C": "no growth of Ni, with solid NiO favoured", "425 to 500 °C": "no growth of Ni", "525 to 650 °C": "self-limited growth"}}, "one_simulated_cycle": {"about": "Cycle 5 of rev-vdW-DF2's simulation at 350 °C, on each nm². Only the largest amounts are given.", "doses": [{"dose": "Ni(CH2CHCH2)Cp", "gases_given_off_less_taken_up": {"H2(g)": 9.8, "CO(g)": 6.8, "Ni(CH2CHCH2)Cp(g)": -2.7, "HCN(g)": 0.77, "CO2(g)": 0.59, "H2O(g)": 0.4}, "left_after_its_purge": {"CCHCCHC*": 1.4, "CCHCHC*": 0.82, "C2*": 0.66, "CHCCHC*": 0.54}}, {"dose": "N2O", "gases_given_off_less_taken_up": {"N2O(g)": -34, "N2(g)": 33, "CO2(g)": 12, "H2(g)": 2.7, "CO(g)": 1.2, "NO(g)": 0.85, "HCN(g)": 0.14}, "left_after_its_purge": {"O*": 8.3, "CN*": 0.76}}]}, "simulated_window_up_to_400_°C": {"rev-vdW-DF2": "300 to 400 °C", "r²SCAN+rVV10": "275 to 400 °C", "optB88-vdW": "300 to 400 °C", "RPBE": "none", "agreement": "The functionals disagree on whether there is one.", "rev-vdW-DF2, if every adsorbate crowds every other": "none", "what the precursor's own deposition leaves of each window if its carbon can also become graphite with no barrier": {"rev-vdW-DF2": "none", "r²SCAN+rVV10": "275 °C", "optB88-vdW": "none"}, "caveat": "Within rev-vdW-DF2's window, a long dose of the precursor by itself favours solid C. It might go on decomposing on that solid, which the model can't show, so a real window may end far lower.", "solids_within_a_cycle": "At 350 °C rev-vdW-DF2 favours solid C after Ni(CH2CHCH2)Cp, by 0.92 eV an atom. The model keeps such atoms on top, for another dose to remove, so a real film may be less pure, or that solid.", "self-limited growth, without the window's other conditions": {"rev-vdW-DF2": "275 to 400 °C", "r²SCAN+rVV10": "250 to 400 °C", "optB88-vdW": "275 to 400 °C", "RPBE": "none"}}}